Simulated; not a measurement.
{"formula": "Zr9Mo4Pd", "space_group": "P6_3/mmc", "property": "relaxed structure and formation energy", "method": {"name": "r²SCAN", "program": "dft", "known_error": "On alloys and other crystals with few anions or none in our tests, it missed measured formation enthalpies by 0.05 eV per atom and volumes by 1.5% on average. Its competing phases and elements may have used any of our builds. Put on one zero, their energies agreed within 0.13 meV per atom in nine of ten, but about one magnetic run in fifty ended in another state."}, "notes": ["A learned potential took the relaxation's first steps, and DFT finished it. No distortion of lower symmetry was looked for, except any that an order of spins or orbitals brings, so the crystal may be unstable against one.", "The hull is built from a list of measured and predicted phases of these elements, in the same method. Most of those were relaxed by a learned potential and then loosely by DFT, which in a few left the potential's cell as it was.", "In our tests the cohesive energies of 22 transition metals missed by 0.4 eV per atom on average, and a compound carries its elements' errors in proportion.", "The states at the Fermi level are averaged over about 0.1 eV.", "A label such as Zr1 counts that element's sites, in the structure's order.", "The formation energy is relative to ω-Zr (lower in r²SCAN than its usual form), bcc Mo and fcc Pd (ferromagnetic in r²SCAN, unlike the real metal; the moments lower that metal by about 10 meV per Pd atom).", "Our list of phases has no other structure of this formula, so none was compared."], "structure": {"cell": {"a": 8.883, "c": 8.474}, "sites": [["Zr", "6h", 0.5434, 0.0868, 0.25], ["Zr", "12k", 0.1957, 0.3914, 0.0529], ["Mo", "2a", 0, 0, 0], ["Mo", "6h", 0.8906, 0.7812, 0.25], ["Pd", "2c", "1/3", "2/3", 0.25]], "relaxed_in": "r²SCAN", "before_relaxation": {"source": "a guess, made by putting other elements into another crystal's structure, and relaxing or resizing it with learned potentials", "space_group": "P6_3/mmc", "cell": {"a": 8.896, "c": 8.462}, "sites": [["Zr", "6h", 0.5441, 0.0882, 0.25], ["Zr", "12k", 0.1962, 0.3924, 0.0536], ["Mo", "2a", 0, 0, 0], ["Mo", "6h", 0.8907, 0.7814, 0.25], ["Pd", "2c", "1/3", "2/3", 0.25]]}}, "values": {"formation_energy_eV_per_atom": -0.146, "energy_above_hull_meV_per_atom": 15, "cohesive_energy_eV_per_atom": 5.71, "band_gap_eV": 0.0, "states_at_fermi_level_per_eV_per_atom": 1.01, "unenhanced_sommerfeld_coefficient_mJ_per_K2_per_mol_of_atoms": 2.38, "density_g_per_cm3": 7.52, "volume_Å3_per_atom": 20.68, "magnetic_order": "none", "dimensions_of_bonding": 3, "is_polar": false, "nearest_neighbours_Å": {"Zr–Pd": 2.7, "Mo–Mo": 2.71, "Zr–Mo": 2.89}, "neighbours": {"Zr1": "2 Mo at 2.99 Å, 1 Pd at 3.23 Å and 10 Zr (4 at 3.26, 2 at 3.28 and 4 at 3.30 Å)", "Zr2": "1 Pd at 2.70 Å, 4 Mo (1 at 2.89, 1 at 3.04 and 2 at 3.10 Å) and 9 Zr at 3.14 to 3.67 Å", "Mo1": "6 Mo at 2.71 Å and 6 Zr at 3.04 Å [icosahedron]", "Mo2": "4 Mo (2 at 2.71 and 2 at 2.92 Å) and 8 Zr (2 at 2.89, 2 at 2.99 and 4 at 3.10 Å) [icosahedron]", "Pd": "9 Zr (6 at 2.70 and 3 at 3.23 Å)"}, "lowest_mixture_of_other_formulas": [{"formula": "ZrMo2", "space_group": "Fd-3m", "share_of_atoms": 0.429, "formation_energy_eV_per_atom": -0.13, "structure_is_from": "the Materials Project"}, {"formula": "Zr", "share_of_atoms": 0.357}, {"formula": "Zr2Pd", "space_group": "I4/mmm", "share_of_atoms": 0.214, "formation_energy_eV_per_atom": -0.49, "structure_is_from": "the Materials Project"}], "energy_above_that_mixture_meV_per_atom": 15}, "notes_on_the_results": {"notes": ["The relaxed crystal is itself among the listed phases, one built by analogy with a form of Zr₉Mo₄Ni.", "No lower state came from starting with parallel or opposed spins."]}, "run_times": {"relaxation_and_ground_state": ["The learned potential PET-MAD, first guess at the structure, which DFT may not use (28 atoms): 15 s on 4 vCPUs (AMD EPYC).", "r²SCAN single point, 3 runs (28 atoms): from 40 s (80 k-points, light settings) to 64 s (3×3×3 k-mesh, spin-polarised) on 4 vCPUs (Intel Xeon), summing to 2.7 min.", "r²SCAN single point, 19 runs: from 13 s (28 atoms, 80 k-points, spin-polarised, light settings) to 2.0 min (56 atoms, 40 k-points, spin-polarised, light settings) on 16 vCPUs, summing to 13 min.", "r²SCAN relaxation (28 atoms, 5×5×5 k-mesh, 5 steps): 27 s on 16 vCPUs (Intel Xeon).", "r²SCAN single point with band energies (28 atoms, 5×5×5 k-mesh, bands at 58 k-points): 42 s on 16 vCPUs (Intel Xeon).", "Together these used 4.0 vCPU-hours."]}}